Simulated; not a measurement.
{"material": "Zr5SiSb3", "space_group": "P6_3/mcm (193)", "method": "Plane-wave PAW DFT in our DFT code, on a perfect, fully ordered crystal, which may really be disordered, or stable only at another pressure or temperature. The main method, r²SCAN, relaxed it at 0 K within its space group, and searched its primitive cell for a lower electronic or magnetic state. Its Fermi surface is in r²SCAN, PBEsol, LAK (the meta-GGA of Lebeda, Aschebrock and Kümmel), HSE06 and r²SCAN with spin–orbit coupling, all from that structure and any moments, with no further search. Spin–orbit coupling is left out unless it's named. The interpolated bands were cut into sheets at a row of energies, for a thermal mean at 295 K, and Chambers's formula was summed over the electrons' semiclassical orbits on them, without magnetic breakdown. Except in any section on phonons, the scattering isn't calculated. Every state is assumed to have either the same mean free path λ or the same relaxation time, whose size then cancels from the weak-field Hall coefficient. In r²SCAN, PBEsol, LAK, HSE06 and r²SCAN with spin–orbit coupling the sheets are the program's coarser ones, since the run with the usual ones failed. The Hall tensors for assumed scattering in r²SCAN, PBEsol, LAK, HSE06 and r²SCAN with spin–orbit coupling, at 295 K, and any bands' parts of them, come instead from further runs, in which our own code summed the weak-field limit of Chambers's formula over the sheets' triangles, with no orbits. Those sheets were cut at the usual accuracy, though in r²SCAN, PBEsol, LAK, HSE06 and r²SCAN with spin–orbit coupling without the program's optional refinement.", "definitions": "The Hall tensor R is that of E = (R B) × J, and is negative for electrons. Its mean is a third of its trace. The Hall density is 1/|eR|, from that mean, and counts the carriers only for a single round pocket. ρλ is the resistivity times an equal path, and its mean is that of the mean conductivity. The Hall mobility is the size of the mean R over the mean resistivity, so in an anisotropic metal it mixes directions. It's left out where the anisotropy is extreme, or puts it above the mobility for every choice of axes. The ballistic conductance is per area of the named plane. x lies along a, y in the plane of a and b, and z at right angles to both.", "tests": "Our tests, as shares of a Hall tensor's largest component (or of 0.5e-10 m³/C, if that is more), for assumed scattering: in the main method, finer meshes and sheets moved about 4,000 metals' tensors at 0 K by a median 0.3%, about one in 100 by over 10%, and the worst by 56%. Our own sum over the triangles stands in for the orbits where the usual sheets failed, where ρλ differs over tenfold between directions, or where the tensors at 0 and 295 K lie very far apart. In PBEsol, VASP with BoltzTraP2 repeated 131 cells of up to 8 atoms within a median 2.5% for equal paths and 5% for equal times, though a tenth were over about 20% off, and the worst 73%. The finer settings moved the mean transverse magnetoresistance at 100 T nm by a median 0.3% of itself and up to 20%, where it's over 0.001%. HSE06's k-mesh is twice as coarse as the others', and neither it nor the phonons' meshes were tested.", "lab_check": "Our Hall coefficients missed their lab check, which was fixed beforehand for equal paths. In 15 nonmagnetic compounds at room temperature, two of them silicides and none an aluminide, the main method's differed from the measured ones by a median 59%, with one sign wrong, and 5 of 14 elements' signs were wrong too. For equal times the compounds' differed by 57%, with no sign wrong. With the phonons' own scattering they differed by 39%, with no sign wrong, in the 14 that gave a value. Most of the measurements are of films or were read off figures, and three doubtful ones were left out. Other studies of three of our worst misses, which we looked for only afterwards, differ from those used by up to tenfold and lie nearer to ours, so these figures may overstate our errors up to twofold.", "series": ["Crystals in P6_3/mcm with 6 Sb, 4+6 Zr and 2 X in the primitive cell: Hall coefficients", "Crystals in P6_3/mcm with 2 Si, 4+6 Zr and 6 X in the primitive cell: Hall coefficients"], "doubts": ["Some of these results are doubtful; see the notes after them."], "with_the_phonons'_scattering": "Its phonons weren't calculated, so its stability is unchecked too.", "Hall_coefficient_at_295_K_for_assumed_scattering_1e-10_m3_C": {"r²SCAN": {"equal_mean_free_paths": {"field along a": -21.9, "field along c": -2.18, "mean": -15.3}, "equal_relaxation_times": {"field along a": -28.5, "field along c": -14.9, "mean": -24.0}}, "PBEsol": {"equal_mean_free_paths": {"field along a": -18.8, "field along c": -1.99, "mean": -13.2}, "equal_relaxation_times": {"field along a": -23.8, "field along c": -15.1, "mean": -20.9}}, "LAK": {"equal_mean_free_paths": {"field along a": -22.1, "field along c": -1.69, "mean": -15.3}, "equal_relaxation_times": {"field along a": -29.1, "field along c": -12.8, "mean": -23.7}}, "HSE06": {"equal_mean_free_paths": {"field along a": -22.3, "field along c": -5.57, "mean": -16.8}, "equal_relaxation_times": {"field along a": -29.0, "field along c": -15.8, "mean": -24.6}}, "r²SCAN with spin–orbit coupling": {"equal_mean_free_paths": {"field along a": -22.2, "field along c": -3.13, "mean": -15.8}, "equal_relaxation_times": {"field along a": -27.4, "field along c": -15.6, "mean": -23.4}}}, "its_mean_for_equal_paths": {"sign": "All 5 methods with a value have it negative, though they share that assumption.", "range_across_methods_1e-10_m3_C": 3.6, "as_percent_of_their_mean_size": 24.0}, "from_that_mean": {"r²SCAN": {"sign": "as of electrons", "Hall_density_1e22_per_cm3": 0.408, "Hall_density_per_atom": 0.0855, "Hall_mobility_for_each_nm_of_path_cm2_V_s": 5.36}, "PBEsol": {"sign": "as of electrons", "Hall_density_1e22_per_cm3": 0.473, "Hall_density_per_atom": 0.0993, "Hall_mobility_for_each_nm_of_path_cm2_V_s": 4.47}, "LAK": {"sign": "as of electrons", "Hall_density_1e22_per_cm3": 0.408, "Hall_density_per_atom": 0.0855, "Hall_mobility_for_each_nm_of_path_cm2_V_s": 5.45}, "HSE06": {"sign": "as of electrons", "Hall_density_1e22_per_cm3": 0.373, "Hall_density_per_atom": 0.0782, "Hall_mobility_for_each_nm_of_path_cm2_V_s": 5.84}, "r²SCAN with spin–orbit coupling": {"sign": "as of electrons", "Hall_density_1e22_per_cm3": 0.394, "Hall_density_per_atom": 0.0826, "Hall_mobility_for_each_nm_of_path_cm2_V_s": 5.34}}, "by_band_in_r²SCAN_for_equal_paths": {"about": "The bands near the Fermi level, upwards in energy, but for those with next to no part. Two that a screw axis sticks together on a face of the zone count as one.", "bands": [{"percent_of_the_conductivity": 0.4, "part_of_the_mean_Hall_coefficient_1e-10_m3_C": 0.635}, {"percent_of_the_conductivity": 89.9, "part_of_the_mean_Hall_coefficient_1e-10_m3_C": -8.03}, {"percent_of_the_conductivity": 9.7, "part_of_the_mean_Hall_coefficient_1e-10_m3_C": -7.93}]}, "magnetoresistance": {"about": "The rise of the resistivity in a field, in % and to no finer than 0.001, for equal paths. It depends only on the field times the path. A mean is over fields and currents along x, y and z. These values have no lab check.", "transverse_mean": {"r²SCAN": {"100 T nm": 4.7, "1000 T nm": 88.0}, "PBEsol": {"100 T nm": 4.8, "1000 T nm": 87.0}, "LAK": {"100 T nm": 4.7, "1000 T nm": 87.0}, "HSE06": {"100 T nm": 4.8, "1000 T nm": 93.0}, "r²SCAN with spin–orbit coupling": {"100 T nm": 4.0, "1000 T nm": 89.0}}, "longitudinal_mean": {"r²SCAN": {"100 T nm": 2.5, "1000 T nm": 36.0}, "PBEsol": {"100 T nm": 2.6, "1000 T nm": 34.0}, "LAK": {"100 T nm": 2.5, "1000 T nm": 36.0}, "HSE06": {"100 T nm": 2.6, "1000 T nm": 38.0}, "r²SCAN with spin–orbit coupling": {"100 T nm": 2.1, "1000 T nm": 34.0}}, "in_r²SCAN_at_100_T_nm": {"field along x": {"current along x": 3.1, "current along y": 5.8, "current along z": 4.2}, "field along y": {"current along x": 5.8, "current along y": 3.1, "current along z": 4.2}, "field along z": {"current along x": 4.2, "current along y": 4.2, "current along z": 1.4}}}, "Fermi_surface": {"r²SCAN": {"rho_lambda_1e-16_ohm_m2": {"along a": 35.7, "along c": 20.5, "mean": 28.6}, "mean_speed_1e5_m_s": 3.89, "ballistic_conductance_1e15_S_m2": {"(0001)": 0.327, "(10-10)": 0.231, "(11-20)": 0.23, "(10-11)": 0.29}}, "PBEsol": {"rho_lambda_1e-16_ohm_m2": {"along a": 36.2, "along c": 21.6, "mean": 29.5}, "mean_speed_1e5_m_s": 3.59, "ballistic_conductance_1e15_S_m2": {"(0001)": 0.312, "(10-10)": 0.226, "(11-20)": 0.226, "(10-11)": 0.278}}, "LAK": {"rho_lambda_1e-16_ohm_m2": {"along a": 35.0, "along c": 20.2, "mean": 28.1}, "mean_speed_1e5_m_s": 3.99, "ballistic_conductance_1e15_S_m2": {"(0001)": 0.332, "(10-10)": 0.235, "(11-20)": 0.235, "(10-11)": 0.295}}, "HSE06": {"rho_lambda_1e-16_ohm_m2": {"along a": 37.2, "along c": 19.7, "mean": 28.7}, "mean_speed_1e5_m_s": 4.54, "ballistic_conductance_1e15_S_m2": {"(0001)": 0.335, "(10-10)": 0.225, "(11-20)": 0.225, "(10-11)": 0.294}}, "r²SCAN with spin–orbit coupling": {"rho_lambda_1e-16_ohm_m2": {"along a": 37.4, "along c": 21.0, "mean": 29.7}, "mean_speed_1e5_m_s": 3.72, "ballistic_conductance_1e15_S_m2": {"(0001)": 0.315, "(10-10)": 0.22, "(11-20)": 0.22, "(10-11)": 0.281}}}, "at_0_K": {"Hall_coefficient_1e-10_m3_C": {"r²SCAN": {"equal_mean_free_paths": {"field along a": -23.8, "field along c": -3.37, "mean": -17.0}, "equal_relaxation_times": {"field along a": -31.6, "field along c": -14.8, "mean": -26.0}}}, "largest_change_of_a_component_with_finer_meshes_and_sheets_in_r²SCAN": {"equal_mean_free_paths": {"1e-10_m3_C": 0.083, "percent_of_the_largest_component": 0.3}, "equal_relaxation_times": {"1e-10_m3_C": 0.029, "percent_of_the_largest_component": 0.1}}}, "copper_calculated_likewise": {"Hall_coefficient_at_295_K_1e-10_m3_C": {"with_the_phonons'_scattering": {"r²SCAN": -0.399, "PBEsol": -0.389, "RPBE": -0.477}, "equal_mean_free_paths": {"r²SCAN": -0.357, "PBEsol": -0.358, "LAK": -0.35, "HSE06": -0.375}, "equal_relaxation_times": {"r²SCAN": -0.452, "PBEsol": -0.453, "LAK": -0.444, "HSE06": -0.472}}, "transverse_magnetoresistance_at_100_T_nm_percent": {"r²SCAN": 0.027, "PBEsol": 0.027, "LAK": 0.027, "HSE06": 0.028}}, "structure_in_r²SCAN": {"conventional_cell": {"lengths_A": [8.6432, 8.6432, 5.8364], "angles_deg": [90.0, 90.0, 120.0]}, "primitive_vectors_A": [[8.6432, 0.0, 0.0], [-4.3216, 7.4852, 0.0], [0.0, 0.0, 5.8364]], "fractional_sites": [["Zr", 0.3333, 0.6667, 0.0], ["Zr", 0.6667, 0.3333, 0.5], ["Zr", 0.6667, 0.3333, 0.0], ["Zr", 0.3333, 0.6667, 0.5], ["Zr", 0.2599, 0.0, 0.25], ["Zr", 0.0, 0.2599, 0.25], ["Zr", 0.7401, 0.7401, 0.25], ["Zr", 0.7401, 0.0, 0.75], ["Zr", 0.0, 0.7401, 0.75], ["Zr", 0.2599, 0.2599, 0.75], ["Si", 0.0, 0.0, 0.0], ["Si", 0.0, 0.0, 0.5], ["Sb", 0.6048, 0.0, 0.25], ["Sb", 0.0, 0.6048, 0.25], ["Sb", 0.3952, 0.3952, 0.25], ["Sb", 0.3952, 0.0, 0.75], ["Sb", 0.0, 0.3952, 0.75], ["Sb", 0.6048, 0.6048, 0.75]]}, "notes_on_the_results": {"doubts": ["In HSE06 the program warned of a possible lower state, with a gap or unpaired spins, though true metals can get that warning too. None was searched for."]}, "run_times": ["r²SCAN relaxation of the crystal, with a search for lower electronic states, in our DFT code (18 atoms): 155 s on 32 vCPUs (AMD EPYC 9755).", "r²SCAN Fermi sheets at 295 K, with their orbits in a magnetic field, in our DFT code, in which at least one calculation stopped for want of memory: 155 s on 16 vCPUs (Intel Xeon).", "r²SCAN Fermi sheets at 295 K, with their orbits in a magnetic field, in our DFT code (18 atoms): 123 s on 16 vCPUs (Intel Xeon).", "r²SCAN Fermi sheets at 0 K, with their orbits in a magnetic field, in our DFT code, 2 runs (18 atoms): 56 to 60 s each on 16 vCPUs (AMD EPYC, Intel Xeon).", "PBEsol Fermi sheets at 295 K, with their orbits in a magnetic field, in our DFT code, in which at least one calculation stopped for want of memory: 135 s on 16 vCPUs (Intel Xeon).", "PBEsol Fermi sheets at 295 K, with their orbits in a magnetic field, in our DFT code (18 atoms): 71 s on 16 vCPUs (Intel Xeon).", "LAK Fermi sheets at 295 K, with their orbits in a magnetic field, in our DFT code, in which at least one calculation stopped for want of memory: 96 s on 16 vCPUs (AMD EPYC).", "LAK Fermi sheets at 295 K, with their orbits in a magnetic field, in our DFT code (18 atoms): 179 s on 16 vCPUs (Intel Xeon).", "HSE06 Fermi sheets at 295 K, with their orbits in a magnetic field, in our DFT code, in which at least one calculation stopped for want of memory: 134 s on 16 vCPUs (AMD EPYC).", "HSE06 Fermi sheets at 295 K, with their orbits in a magnetic field, in our DFT code (18 atoms): 159 s on 16 vCPUs (Intel Xeon).", "r²SCAN with spin–orbit coupling Fermi sheets at 295 K, with their orbits in a magnetic field, in our DFT code, in which at least one calculation stopped for want of memory: 581 s on 16 vCPUs (Intel Xeon).", "r²SCAN with spin–orbit coupling Fermi sheets at 295 K, with their orbits in a magnetic field, in our DFT code (18 atoms): 93 s on 16 vCPUs (Intel Xeon).", "r²SCAN Fermi sheets at 295 K, for the sum over their triangles, in our DFT code (18 atoms): 140 s on 16 vCPUs (Intel Xeon).", "PBEsol Fermi sheets at 295 K, for the sum over their triangles, in our DFT code (18 atoms): 201 s on 16 vCPUs (Intel Xeon).", "LAK Fermi sheets at 295 K, for the sum over their triangles, in our DFT code (18 atoms): 88 s on 16 vCPUs (AMD EPYC).", "HSE06 Fermi sheets at 295 K, for the sum over their triangles, in our DFT code (18 atoms): 203 s on 16 vCPUs (AMD EPYC).", "r²SCAN with spin–orbit coupling Fermi sheets at 295 K, for the sum over their triangles, in our DFT code, in which at least one calculation stopped for want of memory: 941 s on 16 vCPUs (Intel Xeon).", "r²SCAN with spin–orbit coupling Fermi sheets at 295 K, for the sum over their triangles, in our DFT code (18 atoms): 113 s on 32 vCPUs (AMD EPYC)."]}